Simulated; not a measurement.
{"formula": "GdIr2Si2", "space_group": "P4/nmm", "property": "magnetic ground state among collinear orders", "method": {"name": "r²SCAN", "program": "dft", "known_error": "On compounds whose moments are Gd's in our tests, it told rightly whether a magnet has a net moment or is an antiferromagnet in 74 of 88, and gave a net moment to 14 of the 68 antiferromagnets. Its competing phases and elements may have used one too. Put on one zero, their energies agreed within 0.13 meV per atom in nine of ten, but about one magnetic run in fifty ended in another state."}, "notes": ["The moments are spins alone, and a site's is that within a sphere whose radius is about 0.4 of its atom's shortest bond.", "The values with spin–orbit coupling rest on a further run, with no atom moved and the spins started along c. All the others leave it out.", "r²SCAN can choose the wrong magnetic order in a metal."], "caution": "Some of these results are doubtful; see the notes after them.", "values": {"magnetic_order": "antiferromagnetic", "kind_of_order_is_decided_in_this_method": true, "net_moment_μB_per_formula_unit": 0.0, "site_moments_μB": {"Gd": [7.09, -7.09]}, "with_spin_orbit": {"sizes_of_spin_moments_μB": {"Gd": 7.05}}, "without_it_on_the_same_k_points": {"sizes_of_spin_moments_μB": {"Gd": 7.09}}, "list_of_orders": [{"order": "spins opposed in none of the Gd–Gd pairs at 4.13 Å, all at 5.64 Å, none at 5.79 Å and none at 5.84 Å", "energy_meV_per_magnetic_atom": -4.2}, {"order": "the ground state's order (spins opposed in none of the Gd–Gd pairs at 4.13 Å, all at 5.64 Å, all at 5.79 Å and none at 5.84 Å)", "energy_meV_per_magnetic_atom": -4.1}, {"order": "spins opposed in all of the Gd–Gd pairs at 4.13 Å, half at 5.64 Å, half at 5.79 Å and none at 5.84 Å", "energy_meV_per_magnetic_atom": -2.0}, {"order": "parallel spins", "energy_meV_per_magnetic_atom": 0}]}, "structure": {"origin_choice": 2, "cell": {"a": 4.126, "c": 9.828}, "sites": [["Gd", "2c", 0.25, 0.25, 0.2547], ["Ir", "2a", 0.75, 0.25, 0], ["Ir", "2c", 0.25, 0.25, 0.6281], ["Si", "2b", 0.75, 0.25, 0.5], ["Si", "2c", 0.25, 0.25, 0.87]], "relaxed_in": "r²SCAN", "starting_structure": "a calculated one from the Open Quantum Materials Database"}, "ground_state": {"method": "r²SCAN", "program": "dft", "energy_above_hull_meV_per_atom": 32}, "notes_on_the_results": {"notes": ["By their coarse meshes of k-points, the list's energies can be several meV off.", "The crystal lies 32 meV per atom above another structure of this formula, one from the Materials Project in space group I4/mmm.", "Spins are parallel out to 4.13 Å, and opposed in all of the Gd–Gd pairs at 5.64 Å and in all at 5.79 Å. The spins form alternating (001) layers, 4.8 to 5.0 Å apart.", "This is the lowest state found from six collinear starts. The list's distances and energies, per Gd, are from rougher runs with fewer k-points, on the structure relaxed from parallel spins. With the full k-points, and relaxed only where that promised a gain, this state lies 8.4 meV per Gd below parallel spins. Relaxing this order promised next to no gain, so its structure is the one to which the parallel start relaxed. The list leaves out further states, from +1.9 up."]}}